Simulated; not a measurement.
{"formula": "Cs2UTeI5", "space_group": "I4mm", "property": "refractive index and optical absorption", "method": {"name": "r²SCAN+U by independent particles, moved to HSE06's gap, without excitons, local fields, phonons or spin–orbit coupling", "program": "dft", "known_error": "In our test on PbTe, whose gap spin–orbit coupling nearly closes, this method falsely made it a solar cell of 28% efficiency."}, "notes": ["Spin–orbit coupling, which is left out, splits a partly filled f shell, and may change the gap and this spectrum markedly.", "The onsets share the error of HSE06's gap. We have no test on such magnets, and in our tests on four magnetic dioxides of actinides HSE06 missed the measured gap by 0.3 eV on average.", "The remaining notes are on the crystal's structure and ground state.", "The ground state's moments on uranium are the spins alone, without the orbital moments that spin–orbit coupling brings. The real moments on uranium, and their order, may be quite different, or they may vanish.", "The ground state's band edges weren't searched for again with spin–orbit coupling, so its gap with that may be too wide. The ground state's two gaps alone don't show whether spin–orbit coupling has inverted the bands.", "In our tests on UO₂, CeO₂ and CeF₃, the gap in r²SCAN+U was about 1 to 3 eV too narrow (against the measured gaps in Chen and Kaltsoyannis, J. Phys. Chem. C 126, 11426, 2022; Lukens et al., Chemical Science, 2023; and Itoh et al., Journal of Luminescence, 2009).", "With spin–orbit coupling a gap in r²SCAN+U is usually too narrow, unless the bands are inverted, so it needn't be nearer the real one than the gap without.", "r²SCAN+U can choose the wrong magnetic order, or give one to a crystal that really has none."], "caution": "Some of these results are doubtful; see the notes after them.", "structure": {"cell": {"a": 8.464, "c": 11.877}, "sites": [["Cs", "4b", 0, 0.5, 0], ["U", "2a", 0, 0, 0.242], ["Te", "2a", 0, 0, 0.0041], ["I", "2a", 0, 0, 0.495], ["I", "8c", 0.2509, 0.2509, 0.2497]], "relaxed_in": "r²SCAN+U (U = 1 eV on uranium)", "starting_structure": "a calculated one from the Alexandria database"}, "values": {"refractive_index_at_long_wavelengths": 2.25, "electronic_permittivity": 5.05, "refractive_index_at_589_nm": 2.21, "refractive_index_at_589_nm_by_polarisation": {"across c": 2.12, "along c": 2.37}, "birefringence_at_long_wavelengths": 0.306, "birefringence_at_589_nm": 0.256, "abbe_number": null, "onset_of_direct_absorption_at_1_per_μm_eV": 1.28, "onset_above_band_gap_eV": 0.07, "onset_of_direct_absorption_at_10_per_μm_eV": 1.74, "direct_absorption_at_589_nm_per_μm": 0.9, "efficiency_of_an_ideal_solar_cell_0.5_μm_thick_by_direct_absorption_percent": 29.8}, "ground_state": {"method": "r²SCAN+U", "program": "dft", "energy_above_hull_meV_per_atom": 126, "magnetic_order": "antiferromagnetic"}, "notes_on_the_results": {"notes": ["Spin–orbit coupling takes much of r²SCAN+U's gap, so this spectrum, which lacks it, may be far from the real one.", "Every transition is moved up by 0.52 eV, which makes the least direct gap 1.27 eV, as in HSE06. The band gap in HSE06 is 1.21 eV, and without phonons nothing is absorbed between the two.", "The transition across r²SCAN+U's least direct gap is forbidden or nearly so: its Kane energy 2|p|²/m is under 0.01 eV. No transition at that point up to 3.0 eV higher has a mean Kane energy of 1 eV.", "The polarisations' onsets lie close together: their spread, from where one reaches 1 per μm to where all do, is 0.03 eV.", "Up to 8 eV, the mean ε₂, smoothed by 0.1 eV, has 5 peaks, of which the lowest in energy and the most prominent are 3.4 at 1.8 eV, 2.1 at 3.2 eV, 3.1 at 4.0 eV and 3.2 at 5.0 eV.", "Light of 589 nm lies above the direct gap, so the index there is the real part of a complex one, which we haven't tested and which can change fast with the wavelength. The mean index rises by 0.4818 from 656 to 486 nm, for an Abbe number of 2.6, which doesn't count, since the crystal absorbs at or near those wavelengths.", "Sunlight (AM1.5G) offers 39.7 mA/cm² above the band gap of 1.21 eV, of which a film 500 nm thick on a mirror, with no reflection at its front, absorbs 35.6 by direct transitions. With only the radiative loss of a perfect absorber with that gap, a film's efficiency would be 29.8%.", "In a magnet one shift for all transitions is crude, and those within an ion's own shell, which colour many such crystals, are missing. With uranium, spin–orbit coupling could lower the edge by anything from almost nothing to about 1.2 eV, and no value from this spectrum is corrected for that. If p, d or f levels of uranium, Te and I form a band edge, spin–orbit coupling mixes them, which can brighten a weak or forbidden transition, though not one that parity forbids. r²SCAN+U misplaces the f levels of uranium, so the transitions from or to them are unreliable."]}, "run_times": {"this_property": ["HSE06 single point with band energies, 2 runs (18 atoms, 8 k-points, bands at 6 k-points, spin-polarised): 13 to 26 min each on 32 vCPUs (Intel Xeon).", "PBEsol+U single point, 2 runs (18 atoms, 4 k-points, spin-polarised): 35 to 50 s each on 4 vCPUs (Intel Xeon).", "PBEsol+U search for the lowest filling of the orbitals (18 atoms, 4 k-points, spin-polarised, light settings): 12 min on 4 vCPUs (Intel Xeon).", "r²SCAN+U single point with independent-particle optics, 2 runs (18 atoms, 64 k-points, spin-polarised): 1.7 min (1 k-point for the optics, 58 empty bands) and 75 min (162 empty bands, k·p interpolation between the k-points) on 16 vCPUs (Intel Xeon).", "Together these used 42 vCPU-hours."]}}